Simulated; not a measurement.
{"series": "Core levels after adsorption of PH3 on monoclinic HfO₂(001)", "what_changes": "how the surface is ended", "about": "These values are gathered from the members' own records, and the series may have further members that aren't given here. A pair of members is compared in the methods that have both. The methods disagree on it if two put it in opposite orders, each by more than any stated margin, and it's otherwise too close to tell if one is within that margin. Signs are counted likewise. A percentage is null where the mean size is within the margin. Agreement between methods doesn't show that they're right.", "quantities": [{"quantity": "P 2p3/2 binding energy from the clean face's vacuum level, in eV", "methods_and_checks": ["Plane-wave PAW DFT in VASP 6.6.1, as the difference of total energies with and without a core hole, corrected on a surface for the hole's periodic images. Each functional takes the same structure, which r²SCAN+rVV10 in our DFT code relaxed, mostly from a learned potential's proposal. Each element's binding energies are tied to one measured line, so the functionals' agreement on their size shows little, and it's their changes between members that test them. The runs have a frozen core, and on our test molecules r²SCAN's 2p shifts of Al, Si, P and S were on average 6 to 7% larger than all-electron PySCF's, by up to 0.6 eV, and some metals' were off by as large a share or more. A small shift whose initial- and final-state parts nearly cancel can be off by a larger one. A member with unlike atoms of an element gives the sort that its note names. Unless the quantity names an element, that atom can be of another element from one member to the next, as the one that binds comes first. Outside metals each face has its own zero, its vacuum level, so a change of binding energy between faces includes that of their potentials, and spectra wouldn't show it as it stands. Members can differ in their site and coverage, and their own records have the known errors."], "members": [{"member": "bare monoclinic HfO₂(001)", "note": "2p3/2 of P in PH3, bonded to 3 H, and to Hf of the surface; its sort is unchecked against measurements", "r²SCAN": 137.01, "HSE06": 137.08, "PBEsol": 136.92}, {"member": "fluorinated monoclinic HfO₂(001), with 7.6 bridging F per nm²", "note": "2p3/2 of P in PH3, bonded to 3 H, and to Hf of the surface; its sort is unchecked against measurements", "r²SCAN": 137.17, "HSE06": 137.23, "PBEsol": 137.07}, {"member": "aminated monoclinic HfO₂(001), with 3.8 bridging NH₂ and 3.8 bridging OH per nm²", "note": "2p3/2 of P in PH3, bonded to 3 H, and to Hf of the surface; its sort is unchecked against measurements", "r²SCAN": 136.1, "HSE06": 136.17, "PBEsol": 136.0}, {"member": "hydroxylated monoclinic HfO₂(001), with 7.6 bridging OH per nm²", "note": "2p3/2 of P in PH3, bonded to 3 H, and to Hf of the surface; its sort is unchecked against measurements", "r²SCAN": 136.57, "HSE06": 136.64, "PBEsol": 136.49}], "agreement": {"margin": 0.1, "all methods": {"on_each_member's_sign": {"agree": 4, "disagree": 0}, "on_each_pair's_order": {"agree": 6, "disagree": 0}}, "HSE06 against r²SCAN": {"on_each_member's_sign": {"agree": 4, "disagree": 0}, "on_each_pair's_order": {"agree": 6, "disagree": 0}, "mean_difference": 0.0675, "mean_absolute_difference_as_percent_of_the_mean_size": 0.0, "mean_absolute_difference_in_changes_between_members_as_percent_of_their_mean_size": 0.8}, "PBEsol against r²SCAN": {"on_each_member's_sign": {"agree": 4, "disagree": 0}, "on_each_pair's_order": {"agree": 6, "disagree": 0}, "mean_difference": -0.0925, "mean_absolute_difference_as_percent_of_the_mean_size": 0.1, "mean_absolute_difference_in_changes_between_members_as_percent_of_their_mean_size": 1.9}}}, {"quantity": "shift from free PH3's P bonded to 3 H, in eV", "methods_and_checks": ["Plane-wave PAW DFT in VASP 6.6.1, as the difference of total energies with and without a core hole, corrected on a surface for the hole's periodic images. Each functional takes the same structure, which r²SCAN+rVV10 in our DFT code relaxed, mostly from a learned potential's proposal. Each element's binding energies are tied to one measured line, so the functionals' agreement on their size shows little, and it's their changes between members that test them. The runs have a frozen core, and on our test molecules r²SCAN's 2p shifts of Al, Si, P and S were on average 6 to 7% larger than all-electron PySCF's, by up to 0.6 eV, and some metals' were off by as large a share or more. A small shift whose initial- and final-state parts nearly cancel can be off by a larger one. A member with unlike atoms of an element gives the sort that its note names. Unless the quantity names an element, that atom can be of another element from one member to the next, as the one that binds comes first. Outside metals each face has its own zero, its vacuum level, so a change of binding energy between faces includes that of their potentials, and spectra wouldn't show it as it stands. Members can differ in their site and coverage, and their own records have the known errors."], "members": [{"member": "bare monoclinic HfO₂(001)", "note": "2p3/2 of P in PH3, bonded to 3 H, and to Hf of the surface; counted from free PH3's P bonded to 3 H; its sort is unchecked against measurements", "r²SCAN": -0.03, "HSE06": 0.04, "PBEsol": -0.12}, {"member": "fluorinated monoclinic HfO₂(001), with 7.6 bridging F per nm²", "note": "2p3/2 of P in PH3, bonded to 3 H, and to Hf of the surface; counted from free PH3's P bonded to 3 H; its sort is unchecked against measurements", "r²SCAN": 0.13, "HSE06": 0.19, "PBEsol": 0.03}, {"member": "aminated monoclinic HfO₂(001), with 3.8 bridging NH₂ and 3.8 bridging OH per nm²", "note": "2p3/2 of P in PH3, bonded to 3 H, and to Hf of the surface; counted from free PH3's P bonded to 3 H; its sort is unchecked against measurements", "r²SCAN": -0.94, "HSE06": -0.87, "PBEsol": -1.04}, {"member": "hydroxylated monoclinic HfO₂(001), with 7.6 bridging OH per nm²", "note": "2p3/2 of P in PH3, bonded to 3 H, and to Hf of the surface; counted from free PH3's P bonded to 3 H; its sort is unchecked against measurements", "r²SCAN": -0.47, "HSE06": -0.4, "PBEsol": -0.55}], "agreement": {"margin": 0.1, "all methods": {"on_each_member's_sign": {"agree": 2, "disagree": 0, "too_close_to_tell": 2}, "on_each_pair's_order": {"agree": 6, "disagree": 0}}, "HSE06 against r²SCAN": {"on_each_member's_sign": {"agree": 3, "disagree": 0, "too_close_to_tell": 1}, "on_each_pair's_order": {"agree": 6, "disagree": 0}, "mean_difference": 0.0675, "mean_absolute_difference_as_percent_of_the_mean_size": 17.2, "mean_absolute_difference_in_changes_between_members_as_percent_of_their_mean_size": 0.8}, "PBEsol against r²SCAN": {"on_each_member's_sign": {"agree": 2, "disagree": 0, "too_close_to_tell": 2}, "on_each_pair's_order": {"agree": 6, "disagree": 0}, "mean_difference": -0.0925, "mean_absolute_difference_as_percent_of_the_mean_size": 23.6, "mean_absolute_difference_in_changes_between_members_as_percent_of_their_mean_size": 1.9}}}, {"quantity": "shift from the substrate's own line, of a surface atom that the species has changed, in eV", "methods_and_checks": ["Plane-wave PAW DFT in VASP 6.6.1, as the difference of total energies with and without a core hole, corrected on a surface for the hole's periodic images. Each functional takes the same structure, which r²SCAN+rVV10 in our DFT code relaxed, mostly from a learned potential's proposal. Each element's binding energies are tied to one measured line, so the functionals' agreement on their size shows little, and it's their changes between members that test them. The runs have a frozen core, and on our test molecules r²SCAN's 2p shifts of Al, Si, P and S were on average 6 to 7% larger than all-electron PySCF's, by up to 0.6 eV, and some metals' were off by as large a share or more. A small shift whose initial- and final-state parts nearly cancel can be off by a larger one. A member with unlike atoms of an element gives the sort that its note names. Unless the quantity names an element, that atom can be of another element from one member to the next, as the one that binds comes first. Outside metals each face has its own zero, its vacuum level, so a change of binding energy between faces includes that of their potentials, and spectra wouldn't show it as it stands. Members can differ in their site and coverage, and their own records have the known errors."], "members": [{"member": "bare monoclinic HfO₂(001)", "note": "4f7/2 of surface Hf bonded to 5 O, and to P of the species; its sort is unchecked against measurements", "r²SCAN": -0.05, "HSE06": -0.05, "PBEsol": -0.03}, {"member": "fluorinated monoclinic HfO₂(001), with 7.6 bridging F per nm²", "note": "4f7/2 of surface Hf bonded to 4 O and 2 F, and to P of the species; its sort is unchecked against measurements", "r²SCAN": 0.01, "HSE06": 0.0, "PBEsol": 0.03}, {"member": "aminated monoclinic HfO₂(001), with 3.8 bridging NH₂ and 3.8 bridging OH per nm²", "note": "4f7/2 of surface Hf bonded to 5 O and N, and to P of the species; its sort is unchecked against measurements", "r²SCAN": -0.23, "HSE06": -0.23, "PBEsol": -0.21}, {"member": "hydroxylated monoclinic HfO₂(001), with 7.6 bridging OH per nm²", "note": "4f7/2 of surface Hf bonded to 6 O, and to P of the species; its sort is unchecked against measurements", "r²SCAN": -0.03, "HSE06": -0.04, "PBEsol": -0.02}], "agreement": {"margin": 0.1, "all methods": {"on_each_member's_sign": {"agree": 1, "disagree": 0, "too_close_to_tell": 3}, "on_each_pair's_order": {"agree": 3, "disagree": 0, "too_close_to_tell": 3}}, "HSE06 against r²SCAN": {"on_each_member's_sign": {"agree": 1, "disagree": 0, "too_close_to_tell": 3}, "on_each_pair's_order": {"agree": 3, "disagree": 0, "too_close_to_tell": 3}, "mean_difference": -0.005, "mean_absolute_difference_as_percent_of_the_mean_size": null, "mean_absolute_difference_in_changes_between_members_as_percent_of_their_mean_size": 5.4}, "PBEsol against r²SCAN": {"on_each_member's_sign": {"agree": 1, "disagree": 0, "too_close_to_tell": 3}, "on_each_pair's_order": {"agree": 3, "disagree": 0, "too_close_to_tell": 3}, "mean_difference": 0.0175, "mean_absolute_difference_as_percent_of_the_mean_size": null, "mean_absolute_difference_in_changes_between_members_as_percent_of_their_mean_size": 4.1}}}]}